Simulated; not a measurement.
{"formula": "La2Ni2Sb", "space_group": "P4/mbm", "property": "optical response and colour of a metal", "method": {"name": "r²SCAN", "program": "dft", "known_error": "In our tests on 21 metals, its reflectance near 633 nm missed the measured one by 4 percentage points in the median, but by 19 to 28 in copper, TiN and AuAl₂, and in an earlier test by 38 in VN."}, "notes": ["The spectrum is that of independent particles, without local fields or spin–orbit coupling. The free electrons' damping isn't calculated, but taken as 0.1 eV. The transitions between bands are smeared by 0.1 eV, and their lifetimes, which would smooth peaks and dips, are left out.", "A reflectance is a flat surface's at normal incidence, and the colour is that of its mirror reflection in daylight. They and ε are means over polarisations. The film is free-standing and has that mean ε, and the sunlight is AM1.5G. The sphere is far smaller than the wavelength, and a value for a range is a mean over photon energy.", "r²SCAN misplaces the f levels of La, so the transitions from or to them are unreliable.", "The lowest plasmon is taken as the first energy at which ε₁ rises through zero with an ε₂ under 2, or under 5 if that zero is sharp. The strongest peak of energy loss can lie far higher. Over 8 eV ε₁ often grazes zero, so the plasmon can be many eV wide, and another zero could have counted. Its energy hasn't been tested against measurement."], "values": {"unscreened_plasma_energy_of_free_electrons_eV": 3.06, "least_unscreened_plasma_energy_over_polarisations_eV": 2.53, "polarisation_of_plasmon_and_onset": "across c", "lowest_plasmon_eV": 12.74, "interband_onset_eV": null, "reflectance_percent": {"450 nm": 48, "550 nm": 53, "633 nm": 53, "650 nm": 53}, "permittivity_at_633_nm": {"ε1": 0.33, "ε2": 20}, "interband_ε2": {"0.5 eV": 46, "0.75 eV": 34, "1 eV": 33, "1.25 eV": 37, "1.5 eV": 32, "2 eV": 20, "3 eV": 13, "5 eV": 8.1}, "colour_CIELAB": {"L*": 78, "a*": -1, "b*": 5, "C*": 5}, "sunlight_absorbed_by_an_opaque_piece_percent": 43, "daylight_through_a_10_nm_film_percent": 25, "width_of_hyperbolic_range_eV": 0.0, "absorption_of_a_small_sphere_in_water_um2_per_um3": {"400 to 700 nm": 16, "700 to 1350 nm": 4.6}, "mean_interband_ε2_from_800_to_2500_nm": 35}, "structure": {"cell": {"a": 7.382, "c": 4.102}, "sites": [["La", "4g", 0.1829, 0.6829, 0], ["Ni", "4h", 0.384, 0.884, 0.5], ["Sb", "2b", 0, 0, 0.5]], "relaxed_in": "r²SCAN", "starting_structure": "a calculated one from the Alexandria database"}, "ground_state": {"method": "r²SCAN", "program": "dft", "energy_above_hull_meV_per_atom": 152, "magnetic_order": "none"}, "notes_on_the_results": {"notes": ["The free electrons' plasma energy is 3.06 eV (3.3 across c and 2.5 along c). The plasmon is given for light polarised across c, where the crystal conducts best. That polarisation's ε₁ first rises through zero at 0.81 eV, but with an ε₂ of 41 that is too damped to count as a plasmon. The lowest zero that is sharp, or has little loss, is the plasmon at 12.74 eV.", "For light polarised across c, the ε₂ of the transitions between bands is already over 1 at 0.3 eV, the lowest energy that is looked at, so no onset is given. A clear window, in which it stays under 1 just above the plasmon, is looked for only where the plasmon lies under 5 eV.", "At 633 nm, by axis, ε is 1.2 + 18i across c and −1.4 + 23i along c. Depending on the polarisation, it reflects 51% across c and 57% along c, a contrast of 6 points.", "The absorption of a small sphere of it in water has no strong, clear peak between 0.5 and 5 eV, but rises to 66 μm² per μm³ by 5 eV. The sphere's plasmon needs ε₁ near −3.5 and a small ε₂.", "From 3.30 eV to 4.35 eV, ε₁ is negative for one polarisation and positive for another, and that is the widest of several such stretches. But to count as hyperbolic it has to be larger in size than ε₂ in both, and no such range is 0.05 eV wide. Within that stretch it comes nearest at 4.12 eV, where ε is −2.3 + 11i across c and 1.4 + 11i along c."]}, "run_times": {"this_property": ["r²SCAN single point with independent-particle optics (10 atoms, 252 k-points, 63-point k-mesh for the optics, 206 bands, k·p interpolation between the k-points): 2.4 min on 4 vCPUs (AMD EPYC)."]}}